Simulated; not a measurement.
{"fragment": "CH3CH", "formula": "C2H4", "face": "δ-Ni₂Si(100)", "about": "Part of a network of reactions for the thermal atomic layer deposition of Ni2Si on itself. The slab was cut from the crystal at rev-vdW-DF2's lattice (a = 5.016, b = 3.715, c = 7.040 Å), and is 6.9 Å thick, with its lowest 44% of atoms held and Ni outermost. In rev-vdW-DF2 it had the lowest surface energy, by only 1 to 3%, of 57 endings of 9 low-index faces that aren't polar, each in its smallest cell, at chemical potentials midway between those of the film's equilibria with its two neighbouring solids. In rev-vdW-DF2's tests of this slab with Cl, CO and an adatom, a finer k-mesh than the energies' moved an energy of adsorption by up to 0.007 eV (0.5%), a wider cell (where the site was the same) by 0.009 eV (0.7%), and more held layers by 0.07 eV (5.0%), where the percentages are of those energies' mean size. The film is taken to be this form of the crystal, though it may grow in another, or be amorphous.", "method": "Plane-wave PAW DFT. rev-vdW-DF2 made the structures and vibrations, from starts that learned potentials proposed, and r²SCAN+rVV10, optB88-vdW and RPBE are single points on those structures. optB88-vdW is close kin to rev-vdW-DF2, so their agreement shows little, and RPBE has no dispersion, so it binds large fragments too weakly. A star marks what is adsorbed. Each fragment is alone in its cell on a clean face, where a film that grows is crowded and rough. Energies are electronic, with no zero-point energy unless they say so. The slab is Ni48Si24, with its lowest 32 atoms held, in a cell of 1.05 nm² by 22.5 Å, with a dipole correction. Its k-mesh is 2×2 shifted for structures and 3×3 for energies, which are extrapolated from a Gaussian smearing of 0.2 eV. Each energy had a search for lower electronic states. rev-vdW-DF2's also tested for a magnet, and the other methods have spin only where it found one. Free molecules and solids were relaxed in rev-vdW-DF2 too, in cells and meshes of their own, and each method has one cutoff for them and the slab. Atoms count as bonded within 1.22 times the sum of their covalent radii plus 0.1 Å, and hollows of different stacking aren't told apart. Wavenumbers are with the slab held still, so by the reduced mass the stretch of a bond to one of its atoms is too low, by up to about half where that atom is much the lighter.", "search": "The learned potential PET-MAD relaxed 40 starts, which were made by docking it at random sites. It then tried 16 changes to the lowest. Another learned potential relaxed 96 more starts. DFT relaxed 5 of the proposed structures.", "known_errors": ["Against 9 binding energies of H, O and small molecules on Ru, Rh and Ir, derived from measurements, the mean absolute error was 0.33 eV (29% of the mean size) in rev-vdW-DF2, 0.49 (43%) in r²SCAN+rVV10, 0.33 (29%) in optB88-vdW and 0.29 (25%) in RPBE. In rev-vdW-DF2, all of them were too strong. RPBE's error is mostly that of NH₃ and two alkanes, which it binds too weakly or not at all. In rev-vdW-DF2, 7 differences between them of over 0.2 eV (0.61 on average) were 25% off, and 100% had the right sign. So rev-vdW-DF2 missed our pass mark (0.2 eV and 25%, with differences under 50% off and 85% right in sign). Trends between faces are barely tested. No measured case had a halogen, a precursor or a large ligand, or was on Mo or a compound.", "A random 75 early fragments were searched again, about three times as hard and from another seed. In rev-vdW-DF2 that found a state over 0.1 eV lower (3% of a mean formation energy) in 6 of them, by at most 0.8 eV. The larger ones among them had had about 50 to 65 starts on PET-MAD, where later ones have 112."], "first_starts_that_became_something_else_on_PET-MAD": {"CH3C* + H*": 1}, "formation_energy_eV": {"reaction": "2 CH4(g) → CH3CH* + 2 H2(g)", "rev-vdW-DF2": 1.52, "r²SCAN+rVV10": 1.65, "optB88-vdW": 1.49, "RPBE": 2.23, "range": "0.74 eV, 43% of their mean size (0.16 eV without RPBE)", "signs": "agree"}, "in_rev-vdW-DF2": {"bonded": "C to 1 Ni and 1 Si", "bonds_to_the_slab_Å": {"C1–Si(s)": [1.87], "C1–Ni(s)": [2.02]}, "own_bonds_Å": {"C1–H2": 1.1, "C1–C3": 1.51, "C3–H4": 1.1, "C3–H5": 1.1, "C3–H6": 1.1}, "bader_charge_e": -0.75, "bader_charges_e": {"C1": -0.83, "H2": 0.03, "C3": 0.04, "H4": 0.01, "H5": 0.0, "H6": 0.01}, "work_function_eV": {"clean": 4.95, "with_it": 4.73}, "d_band_centre_of_the_bonded_atoms_when_clean_eV": -1.64, "largest_move_of_a_slab_atom_Å": 0.16, "wavenumbers_cm-1": "90 146 218 276 343 510 751 932 967 1042 1220 1342 1411 1422 2904 2955 2966 2984", "poses_and_their_eV_above_it_on_the_structures_mesh": [["C to 1 Ni and 1 Si", 0.0], ["C to 1 Ni and 1 Si", 0.05], ["C to 1 Ni and 1 Si; C to 1 Ni; H to 1 Ni", 0.08], ["C to 2 Ni and 1 Si", 0.33], ["C to 2 Ni and 1 Si; C to 1 Ni; H to 1 Ni", 0.41]], "structure_Å": "C1 0.00 0.00 0.96; H2 0.72 -0.72 1.38; C3 -0.88 0.62 2.02; H4 -0.27 1.11 2.80; H5 -1.56 1.38 1.60; H6 -1.50 -0.14 2.52; Si(s) 0.72 0.91 -0.50; Ni(s) -0.92 -0.83 -0.63"}, "run_times": ["a search for a fragment's poses with the learned potential PET-MAD (78 atoms): 265 s on 16 vCPUs (Intel Xeon).", "relaxations with a learned potential, and not DFT (78 atoms): 23 s on one shared H100.", "rev-vdW-DF2 relaxation of a slab, 6 runs (72 to 78 atoms): 23 to 139 s each on 16 vCPUs (AMD EPYC, Intel Xeon).", "rev-vdW-DF2 single point on a slab, with a search for lower electronic states, 3 runs (72 to 78 atoms): 21 to 215 s each on 16 vCPUs (AMD EPYC).", "r²SCAN+rVV10 single point on a slab, with a search for lower electronic states, 2 runs (72 to 78 atoms): 89 to 144 s each on 16 vCPUs (AMD EPYC).", "optB88-vdW single point on a slab, with a search for lower electronic states, 2 runs (72 to 78 atoms): 32 to 53 s each on 16 vCPUs (AMD EPYC).", "RPBE single point on a slab, with a search for lower electronic states, 2 runs (72 to 78 atoms): 26 to 28 s each on 16 vCPUs (AMD EPYC).", "rev-vdW-DF2 force constants of an adsorbate by finite differences in the DFT code (78 atoms): 414 s on 16 vCPUs (AMD EPYC)."]}